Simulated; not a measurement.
{"formula": "Sr2Au6Sn3", "space_group": "P-62m", "property": "Mössbauer parameters", "of": {"nucleus": "119Sn"}, "method": {"name": "r²SCAN", "program": "dft", "known_error": "In our tests its isomer shifts missed 27 measured ones by 0.12 mm/s on average, and its splittings were typically a quarter off, and too large for tin(II)."}, "notes": ["The parameters are for atoms at rest. Velocities are for the γ ray of 23.87 keV. The splitting has the sign of eQVzz, for the excited level's tabulated quadrupole moment Q of −132 mb (Stone, IAEA, INDC(NDS)-0833, 2021).", "The isomer shift is against CaSnO₃ or SnO₂, from the density at the nucleus by a straight line that is fitted to the measured shifts of 27 sites. How well it ranks similar crystals hasn't been tested.", "Spin–orbit coupling is left out, which can move the gradients at and beside Au and Sn. In our tests it moved some heavy elements' by next to nothing, and Bi's in Bi₂Se₃ by over half.", "Where the asymmetry is near 1, the signs and Vzz's axis say little."], "structure": {"cell": {"a": 8.143, "c": 4.746}, "sites": [["Sr", "2c", "1/3", "2/3", 0], ["Au", "3f", 0.1984, 0, 0], ["Au", "3g", 0.6807, 0, 0.5], ["Sn", "3g", 0.3522, 0, 0.5]], "relaxed_in": "r²SCAN", "starting_structure": "a guess, made by putting other elements into a known structure and scaling its cell"}, "values": {"sites": {"Sn": {"isomer_shift_mm_per_s": 1.81, "quadrupole_splitting_mm_per_s": -0.25, "Vzz_1e21_V_per_m2": 2.64, "asymmetry": 0.95, "Vzz_axis": "at right angles to c (towards a neighbouring Au)"}}}, "ground_state": {"method": "r²SCAN", "program": "dft", "energy_above_hull_meV_per_atom": 58, "magnetic_order": "none"}, "notes_on_the_results": {"notes": ["At Sn, a coarser mesh of k-points changes the quadrupole splitting by 0.02 mm/s.", "By Löwdin's projections, Sn's valence shell holds 1.46 s and 3.10 p electrons, of which the p orbital along the axis of Vzz holds 1.00 electrons, and the two across it 1.05 each on average. These counts move charge from anions to cations, so they compare only between sites with like neighbours, and to about 0.03 electron. In our tests an imbalance of under 0.2 electron followed the gradient poorly. In a few test crystals an s electron was worth about +3.6 mm/s of shift, and a p electron −0.4."]}, "run_times": {"this_property": ["r²SCAN single point with electric field gradients (11 atoms, 896 k-points): 25 s on 16 vCPUs (Intel Xeon).", "r²SCAN single point with electric field gradients (11 atoms, 396 k-points): 84 s on 4 vCPUs (Intel Xeon).", "r²SCAN single point (11 atoms, 396 k-points): 83 s on 4 vCPUs (Intel Xeon).", "Together these used 18 vCPU-minutes."]}}